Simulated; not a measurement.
{"formula": "Mg3Mo2Al18", "space_group": "Fd-3m", "property": "vacancy", "of": {"defect": "Mg vacancy", "site": ["Mg", "8a", 0.125, 0.125, 0.125], "charge": 0}, "method": {"name": "r²SCAN supercell, relaxed in a fixed cell", "program": "dft", "known_error": "In 25 pure metals the vacancy's energy was 0.3 eV from the measured one on average and up to 1.1 eV off; no alloy or metallic compound was checked, and of magnetic compounds only two oxides, whose O vacancies were 0.3 and 0.9 eV too high."}, "notes": ["It is in a supercell of 92 atoms that repeats every 10.3 Å.", "In the compound the chemical potential of Mg is at most its element's, and wherever it is lower, the vacancy costs less by as much.", "An element's sites are numbered in the order in which the structure lists them."], "values": {"formation_energy_with_its_atom_put_in_its_element_eV": 0.03, "the_same_with_no_atom_moved_eV": 0.06, "element_as": "hcp Mg (space group P6_3/mmc)", "change_of_net_moment_muB": 0.0}, "structure": {"origin_choice": 2, "cell": {"a": 14.565}, "sites": [["Mg", "8a", 0.125, 0.125, 0.125], ["Mg", "16c", 0, 0, 0], ["Mo", "16d", 0.5, 0.5, 0.5], ["Al", "48f", 0.4837, 0.125, 0.125], ["Al", "96g", 0.0588, 0.0588, 0.3238]], "relaxed_in": "r²SCAN", "starting_structure": "a calculated one from the Materials Project"}, "ground_state": {"method": "r²SCAN", "program": "dft", "energy_above_hull_meV_per_atom": 0, "magnetic_order": "none"}, "notes_on_the_results": {"notes": ["Of the sites that DFT relaxed, the cheapest is Mg1.", "Relaxing moves the nearest atoms: 4 Mg by 0.06 Å inwards; 12 Al by under 0.01 Å.", "A learned potential (PET-OMat) gave DFT its first guesses, and found no other low minimum by pushing the atoms around this vacancy. Also relaxed: Mg2, 1.10 eV higher (its largest move is Mg's 0.26 Å). That comparison is only on the relaxation's coarser k-points."]}, "run_times": {"this_property": ["The learned potential PET-OMat, relaxations of a supercell with a vacancy (91 atoms, 2 defect positions): 25 s on 16 vCPUs (Intel Xeon).", "r²SCAN relaxation in a fixed cell, 3 runs (18 k-points): from 25 s (92 atoms, 4 steps) to 39 s (91 atoms, 5 steps) on 16 vCPUs (AMD EPYC), summing to 92 s.", "r²SCAN single point, 8 runs: from 19 s (91 atoms, 18 k-points) to 68 s (91 atoms, 96 k-points) on 16 vCPUs (AMD EPYC), summing to 5.6 min.", "r²SCAN single point (46 atoms, 36 k-points): 26 s on 4 vCPUs (AMD EPYC).", "Together these used 2.0 vCPU-hours.", "Its runs, timed or not, include those on the perfect crystal, but not any shared ones behind its element's energy."]}}